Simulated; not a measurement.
{"formula": "Lu2CBr2", "space_group": "P-3m1", "property": "orbital make-up of the electronic states", "method": {"name": "r²SCAN+rVV10, with Löwdin's projections of the states", "program": "our DFT code", "known_error": "In our tests on 61 crystals, our DFT code and VASP agreed within 0.05 eV on a centre and 1 point on a share nine times in ten, but another choice of orbitals often changes a share by 10 to 60% of itself, and typically moves a centre by 0.1 eV, or by 0.3 for an early metal's d and 0.7 for a metal's p."}, "notes": ["Our DFT code projects the states on free atoms' orbitals, made orthogonal by Löwdin's method, and our own script averages over energy, so counts and shares are approximate.", "A shell's centre is the mean energy of the middle 80% of its filled states, over all its element's atoms, and its marks are the means around their 10% and 90% points. Its count includes its share of the bonds, so a formally empty shell has one too.", "Energies are from the valence-band top, and states are counted down to −12 eV, or −17 for Lu 5d, C 2p and Br 4p. A shell may have gaps between its marks, so its centre is a mean and needn't be a level. Weight in a distant band can pull a mark far out, and the centre too.", "The shares of the highest filled and the lowest empty state are means over any states that are degenerate with them. Those within 0.3 eV can differ, since a flatter band nearby can outweigh that state.", "The rest of the states lies in shells that aren't named, such as most elements' outer s, or in no orbital, as between the atoms. Most metals' empty p shells aren't projected on, so their neighbours' counts and shares take in part of that weight.", "The d shell of Lu is wide enough to take in part of the neighbours' states, so its weight in the filled states can be too high.", "r²SCAN puts Lu's filled 4f levels too high, so their centre is too shallow, and their share of the highest filled states can be too high.", "These states are calculated without spin–orbit coupling, which would split Br 4p and Lu 4f."], "caution": "The crystal's structure or ground state is in some doubt; see the notes after the results.", "structure": {"cell": {"a": 3.638, "c": 9.592}, "sites": [["Lu", "2d", "1/3", "2/3", 0.1331], ["C", "1a", 0, 0, 0], ["Br", "2d", "1/3", "2/3", 0.6694]], "relaxed_in": "r²SCAN+rVV10", "starting_structure": "a calculated one from the Alexandria database"}, "values": {"filled_shells": {"Lu 5d": {"electrons_per_atom": 1.9, "centre_eV": null, "lower_mark_eV": null, "upper_mark_eV": -0.4}, "Lu 4f": {"electrons_per_atom": 14.0, "centre_eV": -3.57, "lower_mark_eV": -3.7, "upper_mark_eV": -3.4}, "C 2p": {"electrons_per_atom": 3.5, "centre_eV": -0.91, "lower_mark_eV": -2.7, "upper_mark_eV": -0.3}, "Br 4p": {"electrons_per_atom": 5.3, "centre_eV": -3.39, "lower_mark_eV": -4.7, "upper_mark_eV": -1.9}}, "shares_within_0.3_eV_of_the_valence_band_top_percent": {"C 2p": 54, "Lu 5d": 29, "Br 4p": 12, "Lu 4f": 3, "the rest": 2}, "shares_within_0.3_eV_of_the_conduction_band_bottom_percent": {"Lu 5d": 92, "Br 4p": 5, "C 2p": 2, "the rest": 2}, "shares_of_the_highest_filled_state_percent": {"C 2p": 48, "Br 4p": 25, "Lu 5d": 23, "Lu 4f": 3, "the rest": 1}, "shares_of_the_lowest_empty_state_percent": {"Lu 5d": 95, "Br 4p": 3, "the rest": 2}}, "ground_state": {"method": "r²SCAN+rVV10", "program": "our DFT code", "energy_above_hull_meV_per_atom": 0, "magnetic_order": "none"}, "notes_on_the_results": {"notes": ["Part of Lu 5d lies far down, among the s bands, which pull its lower mark down to −11.0 eV, and can pull its centre too, which comes out at −3.06 eV, so neither is given as a value.", "The remaining notes are on the crystal's structure and ground state.", "At its size, the gap in r²SCAN+rVV10 is typically 20 to 40% too narrow, by our tests, and can be under half the real one."]}, "run_times": {"this_property": ["Our DFT code, r²SCAN+rVV10 single point with density of states (5 atoms, 192 k-points, 1,944-point k-mesh for the density of states): 9 s on 16 vCPUs (Intel Xeon)."]}}